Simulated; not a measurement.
{"title": "Selective deposition: the packing of a layer of PhCOOH [benzoic acid] on bare Ru(0001)", "series": [{"series": "Selective deposition: a layer of PhCOOH [benzoic acid] on each surface", "what_changes": "the surface"}, {"series": "Selective deposition: a layer of each inhibitor on bare Ru(0001)", "what_changes": "the inhibitor"}], "layer": "a layer of C₇H₅O₂ from PhCOOH, held by C–Ru and O–Ru bonds", "equation": "PhCOOH → C₇H₅O₂* + ½ H₂", "notation": "A star marks what is bound to the surface.", "method": {"slab": "The slab was cut from the bulk crystal, with 4 atomic layers. The lowest 2 are held at the bulk's places. Its pattern was then repeated in a wider cell. For this record DFT relaxed all but the 50 held atoms of the slab's 100 (Ru₁₀₀), in a periodic cell of 13.49 by 13.49 Å at 120° (1.57 nm²) that is 27.5 Å high.", "dft": "Plane-wave PAW DFT, with a cutoff of 540 eV (around which the plane waves fade out), a 2×2 mesh of k-points shifted from Γ by 0.5 and 0.5 of a step, Gaussian smearing of 0.2 eV and a dipole correction. Each gas is one molecule in a box, at the same cutoff. Structures were converged on r²SCAN+rVV10's own forces, nearly always to 0.04 eV/Å, and to 0.1 unless a doubt says otherwise, by our optimiser, in which a learned potential only chooses the next point. Each energy is then a single point with a search for lower electronic states, magnetic ones included. The values in optB88-vdW, rev-vdW-DF2 and RPBE are such single points on r²SCAN+rVV10's structures, and not those methods' own minima or saddles. RPBE has no dispersion term, so can put a state that dispersion binds, as it does a large adsorbed molecule, far too high.", "form": "Its form is the product of a first reaction on the clean face: scission of its O–H bond. Our rule on r²SCAN+rVV10's rates picked it as the likeliest to last, of the forms that were calculated. The hydrogen that it leaves on the face is taken to go as H₂, with no barrier calculated. The fragment may well go on to lose more, which this layer leaves out.", "search": "Molecules were added one at a time, from 405 starts in all, which the potential PET-MAD (PET-MAD-S 1.6, learned from r²SCAN without spin), with D3(BJ) added, relaxed and ranked. The molecules could change their sites, and evenly spaced starts were tried too. The best were also annealed from 450 K with a second learned potential. At each listed coverage DFT took a few steps from the best few of each search, and relaxed the lowest. A lower packing may exist."}, "known_errors": ["This method's transition states missed our check against measurements: r²SCAN+rVV10 put 18 of 19, mostly of small molecules on silicon and metals, lower against the gas than experiments do, and was off by 0.38 eV on average (76% of their mean size, or 3.7 decades in a rate at 250 °C), and rev-vdW-DF2 by 0.30 eV (59%). A second check judged r²SCAN+rVV10's mean errors by pass marks that we fixed beforehand. Its measurements are mostly of small molecules, and its desorptions mostly of weakly bound ones, near 200 K. The 55 free-energy barriers to desorption from metals were 22% off, mostly too high, which passes, but is no better than guessing one value for all (rev-vdW-DF2 was 30% off, mostly too low, and misses). Without Au and Ag r²SCAN+rVV10's error is 32%, which would miss. The 31 on bare oxides and graphite were 18% off, which passes (rev-vdW-DF2 was 29% off, and misses). The 20 prefactors of desorption were 1.5 decades off, mostly too high, which only just passes, but is no better than guessing one value for all. The 16 free-energy barriers to a first reaction on metals were 26% off, mostly too low, which misses (rev-vdW-DF2 was 26% off, mostly too low, and misses). The 14 free-energy barriers to a layer's decomposition on metals were 51% off, mostly too high, which misses, and is no better than guessing one value for all (rev-vdW-DF2 was 50% off, and misses). The worst was four times too high, in a perfect layer that left its fragments no free site, and 3 more layers gave no value. The 10 chances that a precursor reacts at a collision were 4.2 decades off, too high in 8, which misses, and is no better than guessing one value for all (rev-vdW-DF2 was 4.0 decades off, too high in 8, and misses). About half of those references are our estimates from the dose that saturates a face, whereas the calculation is for its best site. The 12 chances that H₂ or CH₄ reacts at a collision with a metal were 1.6 decades off, too high in 12, which passes (rev-vdW-DF2 was 1.0 decades off, too high in 10, and passes). The 43 full layers' densities were 27% off, which misses. On metals the outcome was right for 42 of 43 molecules that react on heating, and 18 of 27 that leave whole, which misses. Another 5 of its slowest cases hadn't ended. No rate was checked for a precursor of Mo, Ru or Hf, on a native oxide, or for any precursor on a layer.", "Of 30 random early layers that were searched again, twice as hard and from another seed, 28 (nine on conductors) were compared in r²SCAN+rVV10, as the other two had since been given another form. The full layer's count changed in 10 (36%), by one molecule in seven and by two in three, so its density is rough. At the same coverage the mean energy of adding moved by 0.05 eV on average (4% of its mean size), either way. The first molecule's moved by over 0.1 eV in five, and by 0.69 eV (32%) at most.", "Every molecule takes one form, that of the first on the clean face, and counts only if it lies about as close to the face as that. Later reactions, such as further bonds to the face or cross-links, are left out, as are the barriers to adding each molecule. The cell holds a whole number of molecules, so the density comes in steps of 0.63 per nm². A real layer has disorder and gaps that so small a cell can't show.", "Energies are electronic ones, extrapolated to no smearing, with no zero-point, thermal or entropy terms and no spin–orbit coupling. They hold for this slab and coverage, and the slab's size wasn't varied for this case.", "These are calculated steps on ideal slabs, and no forecast of whether or where a film grows, even where the methods agree. A rule that we built on such steps called 22 of 50 published cases of selective deposition rightly (44%), where always saying “no selectivity” gets 25."], "coverages": {"about": "An energy of adding is the equation's, for each molecule that was added since the row before, and is negative where that is favourable. Heights are those of each molecule's top atom above the clean face's four highest heavy atoms. The hidden share and the widest opening (a circle's diameter) are of the molecules' van der Waals spheres, seen from straight above. The spacing is the mean distance to the nearest molecule's foot. Charges are Bader's, for each molecule's largest fragment. All but the energies are r²SCAN+rVV10's.", "in_order": [{"molecules": 0, "per_nm2": 0.0, "dipole_e_Å": 0.04, "work_function_eV": 5.14}, {"molecules": 1, "per_nm2": 0.6, "energy_of_adding_eV": {"r²SCAN+rVV10": -3.62, "rev-vdW-DF2": -3.08, "optB88-vdW": -2.83, "RPBE": -0.69}, "bonds_to_the_face": {"O–Ru": {"for_each_molecule": 2.0, "mean_Å": 2.1}, "C–Ru": {"for_each_molecule": 5.0, "mean_Å": 2.29}}, "heights_Å": [2.6], "spacing_Å": 13.5, "hidden_share": 0.28, "widest_opening_Å": 8.1, "charge_e": -1.15, "dipole_e_Å": 0.41, "work_function_eV": 4.69}, {"molecules": 2, "per_nm2": 1.3, "bonds_to_the_face": {"O–Ru": {"for_each_molecule": 2.0, "mean_Å": 2.11}, "C–Ru": {"for_each_molecule": 5.5, "mean_Å": 2.31}}, "heights_Å": [2.6, 2.7], "spacing_Å": 7.3, "hidden_share": 0.57, "widest_opening_Å": 7.0, "charge_e": -1.18, "dipole_e_Å": 0.67, "work_function_eV": 4.36}, {"molecules": 3, "per_nm2": 1.9, "is": "the full layer", "bonds_to_the_face": {"O–Ru": {"for_each_molecule": 2.0, "mean_Å": 2.11}, "C–Ru": {"for_each_molecule": 6.0, "mean_Å": 2.33}}, "heights_Å": [2.7, 2.7, 2.7], "spacing_Å": 7.1, "hidden_share": 0.85, "widest_opening_Å": 2.0, "charge_e": -1.21, "dipole_e_Å": 0.86, "work_function_eV": 4.11}, {"molecules": 4, "per_nm2": 2.5, "is": "one more than the full layer", "bonds_to_the_face": {"O–Ru": {"for_each_molecule": 2.0, "mean_Å": 2.12}, "C–Ru": {"for_each_molecule": 4.5, "mean_Å": 2.31}}, "heights_Å": [2.6, 2.6, 2.6, 8.0], "spacing_Å": 4.8, "hidden_share": 0.91, "widest_opening_Å": 1.7, "charge_e": -1.03, "dipole_e_Å": 1.11, "work_function_eV": 3.82}]}, "full_layer": {"criterion": "By our own criterion the layer is full once further molecules would each gain over 2.0 eV less than the first, on average. That is, roughly and within bounds of our own, how much more weakly a molecule could bind and still be taken up and stay at 200 °C.", "molecules": 3, "per_nm2": 1.9, "count_by_each_method_among_the_listed_coverages": {"r²SCAN+rVV10": 3, "rev-vdW-DF2": 3, "optB88-vdW": 4, "RPBE": 4}}, "values": [{"quantity": "the energy of adding the first molecule", "eV": {"r²SCAN+rVV10": -3.62, "rev-vdW-DF2": -3.08, "optB88-vdW": -2.83, "RPBE": -0.69}, "agreement": "The slab's 3 methods with dispersion agree on the sign, and span 0.79 eV, or 22% of r²SCAN+rVV10's value. RPBE, without dispersion, has the same sign as r²SCAN+rVV10."}, {"quantity": "the mean energy of adding a molecule, up to the full layer", "eV": {"r²SCAN+rVV10": -3.64, "rev-vdW-DF2": -3.1, "optB88-vdW": -2.86, "RPBE": -0.56}, "agreement": "The slab's 3 methods with dispersion agree on the sign, and span 0.78 eV, or 21% of r²SCAN+rVV10's value. RPBE, without dispersion, has the same sign as r²SCAN+rVV10."}], "notes": ["On a 3×3 mesh of k-points, r²SCAN+rVV10 moves the first molecule's energy by +0.06 eV (2%).", "On a 3×3 mesh of k-points, r²SCAN+rVV10 moves the full layer's mean energy by +0.04 eV (1%)."], "structure": {"about": "The full layer as r²SCAN+rVV10 relaxed it, in Å, without the hydrogens on carbon. The vacuum lies along +z.", "cell_in_the_plane": [[13.49, 0.0], [-6.74, 11.68]], "molecules": ["O 1.58 0.63 14.40; C 2.69 -0.02 14.39; O 2.74 -1.32 14.43; C 3.97 0.74 14.39; C 3.96 2.18 14.35; C 5.19 2.92 14.52; C 6.44 2.21 14.48; C 6.48 0.78 14.48; C 5.24 0.06 14.35", "O 5.15 12.33 14.40; C 4.03 11.69 14.39; O 2.89 12.30 14.43; C 4.06 10.21 14.39; C 5.31 9.49 14.35; C 5.34 8.06 14.52; C 4.11 7.33 14.48; C 2.84 8.01 14.48; C 2.83 9.44 14.35", "O 0.02 3.38 14.40; C 0.03 4.67 14.39; O 1.13 5.36 14.43; C -1.27 5.40 14.39; C -2.52 4.67 14.35; C -3.77 5.36 14.52; C -3.78 6.80 14.48; C -2.56 7.55 14.48; C -1.31 6.84 14.34"], "atoms_of_the_face_that_they_are_bonded_to": "Ru 12.13 0.79 12.32; Ru 9.42 0.80 12.32; Ru 6.75 0.76 12.34; Ru 4.03 0.77 12.28; Ru 1.34 0.76 12.32; Ru 5.40 3.15 12.37; Ru 0.02 3.11 12.32; Ru 9.41 5.43 12.37; Ru 1.38 5.45 12.32; Ru -1.33 5.44 12.28; Ru 5.43 7.76 12.38; Ru 2.69 7.79 12.34; Ru -2.68 7.79 12.34; Ru 4.05 10.14 12.28; Ru -4.05 10.09 12.32"}, "run_times": ["search for a layer's packing with the learned potential PET-MAD and D3(BJ), 10 runs (114 to 240 atoms): 337 to 1,825 s each on 32 vCPUs (AMD EPYC).", "r²SCAN+rVV10 relaxation, with the learned potential PET-MAD choosing the steps, 3 runs (100 to 128 atoms): 104 to 451 s each on 16 vCPUs (AMD EPYC, Intel Xeon).", "r²SCAN+rVV10 single point, with a search for lower electronic states, 13 runs (100 to 240 atoms): 1,869 to 7,346 s each on 16 vCPUs (AMD EPYC, Intel Xeon).", "anneals by molecular dynamics, and relaxations with a learned potential, and not DFT, 10 runs (114 to 240 atoms): 137 to 186 s each on one shared H100.", "r²SCAN+rVV10 start of a relaxation, with the learned potential PET-MAD choosing the steps, 50 runs (114 to 240 atoms): 164 to 1,407 s each on 16 vCPUs (AMD EPYC, Intel Xeon).", "r²SCAN+rVV10 relaxation of a molecule in the DFT code, with the learned potential PET-MAD choosing the steps, 2 runs (2 to 15 atoms): 11 to 28 s each on 8 vCPUs (AMD EPYC).", "r²SCAN+rVV10 single point of a molecule in the DFT code, with a search for lower electronic states, 2 runs (2 to 15 atoms): 20 to 41 s each on 8 vCPUs (AMD EPYC).", "search for a layer's weakest molecule with the learned potential PET-MAD and D3(BJ) (142 atoms): 74 s on 16 vCPUs (AMD EPYC).", "rev-vdW-DF2 single point, with a search for lower electronic states, 5 runs (100 to 156 atoms): 755 to 1,882 s each on 16 vCPUs (AMD EPYC, Intel Xeon).", "optB88-vdW single point, with a search for lower electronic states, 5 runs (100 to 156 atoms): 708 to 2,652 s each on 16 vCPUs (AMD EPYC, Intel Xeon).", "RPBE single point, with a search for lower electronic states, 5 runs (100 to 156 atoms): 720 to 1,482 s each on 16 vCPUs (AMD EPYC).", "rev-vdW-DF2 single point of a molecule in the DFT code, with a search for lower electronic states, 2 runs (2 to 15 atoms): 18 to 83 s each on 8 vCPUs (AMD EPYC, Intel Xeon).", "optB88-vdW single point of a molecule in the DFT code, with a search for lower electronic states, 2 runs (2 to 15 atoms): 16 to 86 s each on 8 vCPUs (AMD EPYC, Intel Xeon).", "RPBE single point of a molecule in the DFT code, with a search for lower electronic states, 2 runs (2 to 15 atoms): 9 to 48 s each on 8 vCPUs (AMD EPYC, Intel Xeon).", "r²SCAN+rVV10 single point, with a search for lower electronic states, 3 runs (100 to 142 atoms): 1,079 to 3,065 s each on 32 vCPUs (AMD EPYC, Intel Xeon)."]}